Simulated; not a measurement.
{"formula": "SrY2S4", "space_group": "Cmcm", "property": "point defect", "of": {"defect": "interstitial H"}, "method": {"name": "HSE06 supercell at one k-point, with the atoms held where r²SCAN+rVV10 left them after a search in PBEsol, and corrected for its size", "program": "VASP 6.6.1, with our DFT code for the band gap and the permittivities, and pydefect 0.10.1 for the correction", "known_error": "Hydrogen's levels were 0.09 eV from measured ones on average in eight semiconductors."}, "notes": ["Charges from +1 to −1 were calculated, in a supercell of 70 atoms whose images lie 11.8 Å apart. There, at one mean-value k-point, away from Γ, VASP relaxed eleven defect structures with PBEsol, and then, with r²SCAN+rVV10, the best at each charge that the defect held. A relaxation stops, often at its first step in the second functional, once it is predicted to gain under 4 meV more in the first or 8 meV in the second, and that gain is counted. One that runs out of steps may have up to 50 meV left. The size correction (after Kumagai and Oba) uses a static permittivity of 14 to 34 by axis.", "Only its likeliest places were calculated, so a lower one may have been missed. Only the nearest neighbours are listed, so longer bonds may be left out.", "The remaining notes are on the crystal's structure and ground state.", "The gap in r²SCAN+rVV10 is typically 20 to 30% too narrow, by our tests."], "caution": "Some of these results are doubtful; see the notes after them.", "values": {"host_band_gap_eV": 2.24, "stable_charges": [1, 0, -1], "transition_levels": [{"charges": "+1/0", "above_valence_band_eV": 2.22, "below_conduction_band_eV": 0.02, "kind": "shallow donor"}, {"charges": "0/-1", "above_valence_band_eV": 2.22, "below_conduction_band_eV": 0.02}]}, "structure": {"cell": {"a": 3.956, "b": 12.995, "c": 13.351}, "sites": [["Sr", "4c", 0, 0.1124, 0.25], ["Y", "8f", 0, 0.3657, 0.0692], ["S", "4a", 0, 0, 0], ["S", "4c", 0, 0.4491, 0.25], ["S", "8f", 0, 0.2701, 0.615]], "relaxed_in": "r²SCAN+rVV10", "starting_structure": "a calculated one from the Alexandria database"}, "ground_state": {"method": "r²SCAN+rVV10", "program": "our DFT code", "energy_above_hull_meV_per_atom": 15, "magnetic_order": "none"}, "notes_on_the_results": {"notes": ["VASP then ran HSE06 on three of the defect's structures and on the perfect cell, with the atoms held. Those are the states that were stable in r²SCAN or might become so, and the hybrid hasn't tested any other charge. The valence-band top is the perfect cell's highest level, moved by r²SCAN's step from its k-point to the true top, and the gap of 2.2 eV is HSE06's by our DFT code.", "As the Fermi level rises through the gap, the defect's charge goes from +1 to 0, then −1. (+1/0) is shallow: no deeper state of its electron was found, and a hydrogen-like model with a calculated band mass of 0.54 free-electron masses binds it by roughly 0.02 eV. (0/−1) lies 2.22 eV above the valence-band top and 0.02 eV below the conduction-band bottom.", "Counting from the valence-band top, the study from r²SCAN+rVV10's energies, in the same gap, has (+1/−1) at 2.17 eV.", "At a charge of +1, it has 1 S at 1.37 Å. At a charge of −1, it has 2 Y at 2.06 Å.", "A shallow level's depth isn't the hybrid's own, since the model takes its mass and permittivity from the study in r²SCAN. The level (0/−1) lies so near the conduction-band bottom that the charge −1 may not be stable.", "The remaining notes are on the crystal's structure and ground state.", "The crystal lies 15 meV per atom above another structure of this formula, one from the Materials Project in space group Pnma."]}, "run_times": {"this_property": ["Our DFT code, r²SCAN single point, 2 runs (14 atoms): 8 s (24 k-points) and 19 s (180 k-points) on 4 vCPUs (AMD EPYC).", "Our DFT code, r²SCAN single point with band energies (14 atoms, 24 k-points, bands at 82 k-points): 12 s on 16 vCPUs (AMD EPYC).", "Our DFT code, r²SCAN single point with band energies, 3 runs (14 atoms): from 11 s (24 k-points, bands at 10 k-points) to 17 s (96 k-points, bands at 4 k-points) on 4 vCPUs (AMD EPYC), summing to 42 s.", "Our DFT code, HSE06 single point with band energies (14 atoms, 24 k-points, bands at 1 k-point): 65 s on 16 vCPUs (AMD EPYC).", "Our DFT code, r²SCAN DFPT Γ-point phonons, permittivity and Born charges with their ground state (14 atoms, 48 k-points, further k-points of its own for the field's response): 69 s on 16 vCPUs (AMD EPYC).", "Our DFT code, r²SCAN DFPT Γ-point phonons with their ground state (14 atoms, 192 k-points): 68 s on 16 vCPUs (AMD EPYC).", "pydefect, finite-size charge corrections, 13 runs: 2 to 3 s each on 4 vCPUs (Intel Xeon), summing to 28 s.", "Its runs, timed or not, include those on the perfect crystal, and the semilocal search for the defect's structures."]}}